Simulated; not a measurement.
{"material": "amorphous SiO₂/largely crystalline HfO₂ with an oxide layer of 50% Nd and 50% P", "family": "dipole layers between amorphous silica and largely crystalline hafnia", "design": {"dopant": "Nd", "codopant": "P", "share": 50}, "added_cations_1e14_per_cm2": {"Nd": 3.63, "P": 3.63}, "method": "Learned potentials made this structure. NEP89 quenched the two films, and PET-MAD relaxed them, and then, with every mass set to 25 u, melted the middle of the stack at 5000 K, held it at 3200 K for 4.5 ps, cooled it to 1400 K in 9 ps and then to 100 K, and relaxed it. r²SCAN in our DFT code at 500 eV (PAW, Γ point, dipole correction) then relaxed it for up to 12 steps, towards 0.12 eV/Å. Atoms tagged 0 stayed where the potentials put them, and those tagged 2 moved as one body. The undoped stacks' and crystalline oxides' values were calculated beforehand in our DFT code, with the same PAW files. A threshold shift is the vacuum step of a blank, which is the same stack with a layer of HfO₂, less this stack's. The learned potential is poor for open 4f shells, so it melted La in place of Nd, and only the DFT relaxation tells the two apart. There Nd is trivalent, with its 4f electrons held in the core, so their levels are left out of the gap. In trials with P alone, no chain of bonds joined the silica to the hafnia in 3 of 16 cells. The shift of such a cell is that of two separate faces with the oxide between them, and not of a bonded gate stack.", "check_against_measurements": "This method missed its check: for six elements, differences between mean shifts were 0.32 V off, where 0.25 was allowed and predicting no change gives 0.44. That supports a large change's direction, and not its size. The other quantities are unchecked. No measured shift was compared for Nd. No measured shift was compared for P.", "limits": "There is no silicon channel, gate metal or fixed charge, and the layer was put at the interface by hand. The potentials have no explicit long-range electrostatics. PET-MAD's energies favour large dipoles more than r²SCAN's do, so it probably exaggerates differences between layers. The slab's free faces can set its gap. The melt's height is fixed by an assumed volume for each oxide, which the added thickness mostly repeats.", "note": "This is one small glass. Its step scatters from glass to glass by 0.6 to 1.2 V, depending on the layer, so only the mean of many is a prediction. A state's shares are as our DFT code divides it among the atoms, and another division would give other shares.", "caution": "Some of these results are doubtful; see the notes after them.", "zero_of_the_shifts": "The blank only adds HfO₂ to HfO₂, which should shift nothing, yet its vacuum step lies 0.26 ± 0.05 V from that of the stack with no layer, for an unknown cause. So the zero of these shifts is unsure by about that much, and those from the blank were mostly more negative than the measured ones.", "threshold_shift_of_all_cells_V": {"mean": -0.519, "standard_error": 0.081, "cells": 128, "mean_from_the_stack_with_no_layer": -0.254}, "r2SCAN": {"vacuum_step_hafnia_less_silica_eV": -0.68, "slab_gap_eV": 4.395, "highest_filled_state_shares": {"Si": 0.0, "O": 0.95, "Hf": 0.05, "P": 0.0, "Nd": 0.0}, "lowest_empty_state_shares": {"Si": 0.0, "O": 0.41, "Hf": 0.55, "P": 0.01, "Nd": 0.03}, "threshold_shift_V": -0.921, "largest_force_left_eV_per_angstrom": 0.497, "dopants": {"Nd": {"effective_coordination_number": 6.29, "oxygen_bond_angstrom": 2.424, "share_of_its_oxygens_on_Si": 0.04, "share_of_its_oxygens_on_Hf": 0.7}, "P": {"effective_coordination_number": 3.96, "oxygen_bond_angstrom": 1.54, "share_of_its_oxygens_on_Si": 0.19, "share_of_its_oxygens_on_Hf": 0.44}}, "Si_O_Si_bridges": 45, "oxygens_on_one_Si": 6, "O_O_bonds": 0}, "structure_from_the_learned_potentials": {"cell_angstrom": [10.5, 10.5, 30.0], "elements": "Si Si Si Si O Si O O O O O O O O Si O Si O O O O Si Si O Si O Si Si O Si O Si O O Si O O Si Si O Si O O O Si O Si O O O O O O O O Si O O O Si O O O O O O Si O O O Si O O O O Hf Hf Hf O O Hf O Hf O Hf O O Hf O O Hf Hf O O Hf Hf O O Hf Hf O O O O Hf O O Hf O Hf O O Hf O O O O O O O Hf O O O O Hf Hf O O O O O Hf Hf O O O O O O O O Hf Hf O P P O O O Nd Nd O O O O O O Nd Nd P O O O O P O O", "tags": "101101010100101010011001100100000010100100011100110111110010110101011110122222222111122111122121111111221112212121212212111211212211122212122222111111111111111111111111", "positions_angstrom": [[5.433, 9.881, 11.936], [0.029, 0.477, 6.394], [5.132, 7.288, 13.567], [1.332, 0.991, 10.034], [0.359, 4.674, 5.755], [10.184, 3.528, 10.854], [9.82, 3.483, 7.777], [9.686, 10.334, 12.264], [0.684, 6.24, 7.964], [7.032, 9.525, 11.877], [0.181, 1.954, 5.742], [3.672, 9.9, 8.046], [0.155, 7.33, 10.218], [10.15, 7.222, 5.766], [4.79, 3.845, 9.735], [7.643, 7.976, 5.844], [10.355, 6.021, 9.313], [6.54, 6.491, 7.642], [8.519, 3.264, 5.474], [4.636, 10.034, 10.525], [1.256, 8.637, 12.163], [5.299, 6.483, 8.654], [2.772, 0.63, 7.445], [6.307, 3.198, 13.188], [8.27, 0.0, 11.476], [7.267, 3.893, 7.696], [9.726, 9.904, 8.915], [6.246, 2.153, 11.961], [4.418, 3.445, 8.145], [9.18, 8.419, 6.27], [9.658, 9.838, 5.594], [4.358, 3.107, 6.575], [4.987, 6.878, 5.563], [2.139, 1.494, 8.673], [3.257, 5.245, 12.015], [1.559, 10.446, 6.602], [4.769, 8.669, 12.789], [0.732, 6.16, 6.334], [6.57, 6.749, 6.053], [5.17, 7.943, 9.295], [3.713, 6.039, 6.226], [9.44, 8.628, 7.889], [3.912, 6.239, 7.83], [5.698, 2.747, 10.523], [4.008, 9.062, 9.405], [2.294, 6.386, 11.47], [8.556, 4.02, 8.651], [9.779, 0.637, 7.838], [7.736, 1.507, 11.719], [6.862, 7.351, 13.737], [2.232, 6.563, 5.833], [0.292, 2.148, 10.355], [5.561, 5.281, 9.689], [7.814, 9.427, 15.046], [8.675, 3.449, 10.186], [1.588, 7.71, 10.909], [7.074, 5.351, 5.403], [8.817, 5.601, 8.974], [4.568, 5.986, 12.695], [9.993, 3.36, 6.166], [0.452, 4.768, 10.172], [1.814, 0.612, 11.565], [3.708, 4.437, 5.878], [0.638, 10.047, 9.664], [3.584, 1.677, 6.486], [9.298, 0.106, 18.985], [7.146, 3.866, 6.072], [3.582, 4.181, 10.814], [2.64, 8.365, 9.878], [8.516, 10.133, 9.922], [0.833, 10.15, 12.498], [5.812, 2.971, 5.841], [4.04, 0.51, 20.806], [0.636, 6.623, 24.544], [7.639, 6.622, 24.537], [4.139, 0.004, 23.066], [5.888, 2.668, 24.167], [7.638, 0.005, 23.068], [5.888, 4.139, 22.774], [9.39, 6.667, 22.581], [9.387, 2.668, 24.174], [0.947, 3.002, 14.686], [0.466, 9.293, 19.046], [2.002, 7.804, 18.597], [9.271, 1.648, 20.373], [5.889, 6.666, 22.581], [9.389, 4.139, 22.783], [6.028, 6.858, 20.478], [5.407, 5.286, 18.963], [4.123, 7.824, 20.435], [6.283, 3.076, 15.181], [7.639, 5.253, 23.064], [7.634, 3.816, 24.594], [2.053, 0.018, 18.832], [0.639, 5.255, 23.07], [9.676, 3.008, 16.574], [7.553, 2.665, 20.335], [6.133, 0.163, 19.006], [9.932, 9.907, 15.278], [2.163, 1.387, 20.334], [4.232, 1.329, 17.518], [7.63, 5.579, 20.894], [2.385, 1.419, 22.584], [2.387, 9.392, 22.783], [0.679, 4.064, 19.198], [2.077, 2.624, 18.685], [0.557, 8.013, 20.662], [0.636, 0.006, 23.07], [5.89, 1.416, 22.584], [7.676, 9.384, 19.341], [2.384, 6.67, 22.586], [0.742, 5.458, 20.851], [4.138, 5.254, 23.065], [4.971, 4.235, 16.067], [4.14, 6.62, 24.54], [9.701, 1.168, 16.031], [9.387, 9.39, 22.778], [4.139, 3.813, 24.592], [9.214, 8.034, 18.787], [5.889, 9.388, 22.777], [5.98, 1.525, 20.459], [7.652, 0.215, 20.986], [7.635, 8.074, 20.835], [0.638, 1.373, 24.545], [2.341, 4.38, 13.119], [9.343, 6.7, 20.406], [2.388, 2.667, 24.17], [9.634, 2.8, 18.547], [7.637, 9.064, 24.594], [0.635, 9.065, 24.595], [9.81, 5.58, 18.751], [0.522, 2.732, 20.72], [2.279, 6.935, 20.395], [2.387, 7.918, 24.171], [4.139, 9.062, 24.594], [0.638, 3.816, 24.597], [0.351, 5.417, 14.361], [7.638, 1.373, 24.543], [4.218, 5.369, 21.014], [4.137, 1.371, 24.539], [2.388, 4.14, 22.781], [9.388, 1.419, 22.587], [5.888, 7.916, 24.167], [9.387, 7.917, 24.167], [8.019, 3.839, 15.892], [5.122, 0.828, 16.343], [7.938, 7.926, 14.737], [7.815, 7.054, 16.028], [2.881, 5.042, 19.07], [0.954, 10.331, 14.082], [4.089, 9.464, 18.626], [10.23, 6.612, 16.681], [6.224, 7.905, 18.666], [4.593, 7.16, 15.053], [0.752, 4.273, 17.024], [9.428, 7.819, 14.364], [5.057, 9.823, 16.333], [0.588, 0.18, 20.878], [5.701, 6.381, 16.802], [2.842, 2.992, 16.502], [4.24, 4.576, 19.685], [5.332, 0.9, 12.485], [10.422, 3.719, 12.482], [0.186, 8.967, 16.8], [6.562, 1.434, 16.387], [0.862, 4.174, 13.701], [4.473, 3.1, 19.911], [4.547, 1.659, 15.137]]}, "structure_after_r2SCAN": {"cell_angstrom": [10.5, 10.5, 30.0], "elements": "Si Si Si Si O Si O O O O O O O O Si O Si O O O O Si Si O Si O Si Si O Si O Si O O Si O O Si Si O Si O O O Si O Si O O O O O O O O Si O O O Si O O O O O O Si O O O Si O O O O Hf Hf Hf O O Hf O Hf O Hf O O Hf O O Hf Hf O O Hf Hf O O Hf Hf O O O O Hf O O Hf O Hf O O Hf O O O O O O O Hf O O O O Hf Hf O O O O O Hf Hf O O O O O O O O Hf Hf O P P O O O Nd Nd O O O O O O Nd Nd P O O O O P O O", "tags": "101101010100101010011001100100000010100100011100110111110010110101011110122222222111122111122121111111221112212121212212111211212211122212122222111111111111111111111111", "positions_angstrom": [[5.374, 9.762, 11.941], [0.029, 0.477, 6.394], [5.091, 7.085, 13.446], [1.31, 1.0, 10.033], [0.359, 4.674, 5.755], [10.107, 3.512, 10.789], [9.82, 3.483, 7.777], [9.6, 10.272, 12.288], [0.684, 6.24, 7.964], [6.977, 9.449, 11.807], [0.181, 1.954, 5.742], [3.672, 9.9, 8.046], [0.102, 7.341, 10.197], [10.15, 7.222, 5.766], [4.765, 3.827, 9.704], [7.643, 7.976, 5.844], [10.347, 6.018, 9.305], [6.54, 6.491, 7.642], [8.519, 3.264, 5.474], [4.553, 9.997, 10.55], [1.258, 8.66, 12.11], [5.299, 6.483, 8.654], [2.772, 0.63, 7.445], [6.012, 3.18, 12.983], [8.202, -0.049, 11.449], [7.267, 3.893, 7.696], [9.726, 9.904, 8.915], [6.135, 2.061, 11.848], [4.418, 3.445, 8.145], [9.18, 8.419, 6.27], [9.658, 9.838, 5.594], [4.358, 3.107, 6.575], [4.987, 6.878, 5.563], [2.139, 1.494, 8.673], [3.125, 5.165, 11.892], [1.559, 10.446, 6.602], [4.716, 8.512, 12.731], [0.732, 6.16, 6.334], [6.57, 6.749, 6.053], [5.162, 7.944, 9.29], [3.713, 6.039, 6.226], [9.44, 8.628, 7.889], [3.912, 6.239, 7.83], [5.612, 2.627, 10.403], [3.975, 9.037, 9.397], [2.188, 6.348, 11.403], [8.556, 4.02, 8.651], [9.779, 0.637, 7.838], [7.647, 1.456, 11.668], [6.783, 7.036, 13.304], [2.232, 6.563, 5.833], [0.235, 2.135, 10.314], [5.545, 5.264, 9.684], [7.446, 9.045, 14.782], [8.601, 3.415, 10.153], [1.546, 7.706, 10.87], [7.074, 5.351, 5.403], [8.817, 5.601, 8.974], [4.418, 5.847, 12.596], [9.993, 3.36, 6.166], [0.421, 4.731, 10.121], [1.744, 0.649, 11.584], [3.708, 4.437, 5.878], [0.638, 10.046, 9.658], [3.584, 1.677, 6.486], [8.48, -0.253, 18.476], [7.146, 3.866, 6.072], [3.497, 4.13, 10.688], [2.606, 8.314, 9.816], [8.506, 10.126, 9.902], [0.797, 10.149, 12.508], [5.812, 2.971, 5.841], [3.248, 0.127, 20.332], [-0.213, 6.232, 24.015], [6.79, 6.232, 24.008], [3.29, -0.387, 22.537], [5.039, 2.278, 23.638], [6.79, -0.385, 22.539], [5.04, 3.748, 22.245], [8.542, 6.277, 22.052], [8.539, 2.277, 23.644], [0.82, 2.826, 14.365], [-0.361, 8.969, 18.605], [1.026, 7.197, 18.008], [8.419, 1.267, 19.89], [5.041, 6.276, 22.052], [8.54, 3.749, 22.254], [5.215, 6.524, 19.964], [4.678, 4.93, 18.532], [3.301, 7.46, 19.8], [5.462, 2.725, 14.852], [6.79, 4.863, 22.535], [6.786, 3.425, 24.065], [1.374, -0.524, 18.463], [-0.21, 4.865, 22.54], [8.83, 2.79, 16.226], [6.698, 2.267, 19.781], [5.283, -0.298, 18.473], [9.514, 9.769, 14.875], [1.374, 0.936, 19.861], [3.403, 0.942, 17.088], [6.808, 5.223, 20.352], [1.536, 1.029, 22.055], [1.538, 9.001, 22.254], [-0.133, 3.652, 18.778], [1.24, 2.183, 18.291], [-0.215, 7.644, 20.197], [-0.212, -0.385, 22.54], [5.041, 1.026, 22.055], [6.88, 8.993, 18.792], [1.536, 6.28, 22.057], [-0.04, 5.076, 20.321], [3.29, 4.864, 22.536], [4.268, 3.949, 15.768], [3.291, 6.23, 24.01], [8.971, 1.077, 15.365], [8.539, 9.0, 22.249], [3.29, 3.423, 24.063], [8.458, 7.668, 18.302], [5.04, 8.998, 22.248], [5.138, 1.099, 19.923], [6.807, -0.175, 20.451], [6.818, 7.717, 20.316], [-0.211, 0.983, 24.015], [2.183, 4.252, 12.897], [8.532, 6.328, 19.883], [1.539, 2.277, 23.64], [8.818, 2.395, 18.106], [6.788, 8.674, 24.065], [-0.214, 8.675, 24.066], [8.958, 5.169, 18.244], [-0.336, 2.345, 20.28], [1.465, 6.562, 19.884], [1.538, 7.528, 23.642], [3.29, 8.672, 24.064], [-0.21, 3.426, 24.068], [0.362, 5.326, 14.288], [6.79, 0.983, 24.014], [3.246, 4.989, 20.458], [3.289, 0.981, 24.009], [1.54, 3.75, 22.251], [8.539, 1.028, 22.058], [5.04, 7.526, 23.638], [8.538, 7.527, 23.638], [7.062, 3.605, 15.784], [4.203, 0.507, 15.829], [7.778, 7.608, 14.371], [7.753, 6.616, 15.566], [2.184, 4.561, 18.36], [0.818, 10.243, 14.096], [3.363, 9.012, 17.958], [10.01, 6.39, 16.39], [5.513, 7.463, 18.102], [4.778, 6.92, 14.98], [-0.022, 3.903, 16.629], [9.247, 7.707, 13.941], [4.026, 9.527, 15.677], [-0.271, -0.194, 20.363], [5.805, 5.645, 16.512], [2.194, 2.801, 16.266], [3.472, 4.205, 19.146], [5.303, 0.792, 12.503], [10.19, 3.78, 12.392], [-0.432, 8.857, 16.468], [5.693, 0.978, 15.882], [0.747, 4.084, 13.54], [3.734, 2.736, 19.383], [3.656, 1.487, 14.73]]}, "notes_on_the_results": {"known_limit": "Where our DFT code holds a lanthanide's 4f shell in the core, it uses pslibrary's PAW files with an added f projector. That projector was set by agreement with VASP, so a repeat in VASP isn't wholly independent. "}, "run_times": ["melt and quench of 2 cells with the learned potential PET-MAD, 64 runs (168 atoms): 2,090 to 5,038 s each on 4 vCPUs (AMD EPYC, Intel Xeon).", "r²SCAN relaxation in our DFT code, 128 runs (168 atoms): 156 to 801 s each on 16 vCPUs (AMD EPYC, Intel Xeon).", "HSE06 single point in our DFT code, 4 runs (168 atoms): 459 to 855 s each on 16 vCPUs (AMD EPYC, Intel Xeon)."]}